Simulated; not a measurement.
{"formula": "K2CePuO4", "space_group": "P2/m", "property": "refractive index and optical absorption", "method": {"name": "r²SCAN+U by independent particles, moved to HSE06's gap, without excitons, local fields, phonons or spin–orbit coupling", "program": "dft", "known_error": "We have no test on magnets, and in our tests on 54 other crystals with direct gaps over 1.2 eV, it missed the refractive index measured below the gap by 3% on average."}, "notes": ["Spin–orbit coupling, which is left out, splits a partly filled f shell, and may change the gap and this spectrum markedly.", "The onsets share the error of HSE06's gap. We have no test on such magnets, and in our tests on four magnetic dioxides of actinides HSE06 missed the measured gap by 0.3 eV on average.", "Coordinates of k are in the reciprocal axes of the conventional cell.", "The remaining notes are on the crystal's structure and ground state.", "A partly filled 5f shell has several states in r²SCAN, and a calculation can end in one that is up to 0.1 eV per atom above the lowest, with another gap and another ranking of the magnetic orders.", "r²SCAN puts the filled 5f levels of plutonium too high and the empty ones too low, so the real gap may be much wider than r²SCAN's, as it was by 1.5 to 2 eV in our tests of three dioxides.", "r²SCAN+U can choose the wrong magnetic order, or give one to a crystal that really has none."], "caution": "The crystal's structure or ground state is in some doubt; see the notes after the results.", "structure": {"cell": {"a": 6.301, "b": 3.618, "c": 6.557, "beta": 108.88}, "sites": [["K", "1a", 0, 0, 0], ["K", "1e", 0.5, 0.5, 0], ["Ce", "1f", 0, 0.5, 0.5], ["Pu", "1g", 0.5, 0, 0.5], ["O", "2m", 0.234, 0, 0.6928], ["O", "2n", 0.2736, 0.5, 0.3101]], "relaxed_in": "r²SCAN+U (U = 1 eV on Ce)", "starting_structure": "a calculated one from the Alexandria database"}, "values": {"refractive_index_at_long_wavelengths": 1.97, "electronic_permittivity": 3.87, "refractive_index_at_589_nm": 2.09, "refractive_index_at_589_nm_by_polarisation": {"nearly perpendicular to the ab plane": 1.9, "at 5° from a": 2.16, "along b": 2.2}, "birefringence_at_long_wavelengths": 0.2, "birefringence_at_589_nm": 0.299, "abbe_number": null, "onset_of_direct_absorption_at_1_per_μm_eV": 2.38, "onset_above_band_gap_eV": 0.01, "onset_of_direct_absorption_at_10_per_μm_eV": 2.85, "direct_absorption_at_589_nm_per_μm": 0, "efficiency_of_an_ideal_solar_cell_0.5_μm_thick_by_direct_absorption_percent": 14.4}, "ground_state": {"method": "r²SCAN+U", "program": "dft", "energy_above_hull_meV_per_atom": 0, "magnetic_order": "ferromagnetic", "kind_of_order_is_decided_in_this_method": false}, "notes_on_the_results": {"notes": ["Every transition is moved up by 1.52 eV, which makes the least direct gap 2.37 eV, as in HSE06. That is also its band gap.", "The transition across r²SCAN+U's least direct gap, at a point near k = (0, 0.41, 0), is forbidden or nearly so: its Kane energy 2|p|²/m is under 0.01 eV. No transition at that point up to 3.0 eV higher has a mean Kane energy of 1 eV.", "Some polarisation reaches 1 per μm at 2.37 eV, and at 2.47 eV all of them do, a spread of 0.10 eV. The first polarisation lies at 5° from a and the last nearly perpendicular to the ab plane, 89° apart.", "Up to 9 eV, the mean ε₂, smoothed by 0.1 eV, has peaks of 1.9 at 2.9 eV, 1.5 at 4.1 eV and 1.1 at 5.1 eV.", "The mean index rises by 0.1527 from 656 to 486 nm, for an Abbe number of 7.2, which doesn't count, since the crystal absorbs at or near those wavelengths.", "Sunlight (AM1.5G) offers 7.9 mA/cm² above the band gap of 2.37 eV, of which a film 500 nm thick on a mirror, with no reflection at its front, absorbs 7.6. With only the radiative loss of a perfect absorber with that gap, a film's efficiency would be 14.4%. That is as uncertain as the absorption near the edge.", "The shift exceeds the gap that it corrects, so the strength of the absorption near the edge is uncertain. Where that absorption is strong, the index is uncertain too, even at long wavelengths. In a magnet one shift for all transitions is crude, and those within an ion's own shell, which colour many such crystals, are missing. With Pu, spin–orbit coupling could lower the edge by anything from almost nothing to about 1.2 eV, and no value from this spectrum is corrected for that. If p, d or f levels of Pu form a band edge, spin–orbit coupling mixes them, which can brighten a weak or forbidden transition, though not one that parity forbids, and can shrink the spread between polarisations. r²SCAN+U misplaces the f levels of Ce and Pu, so the transitions from or to them are unreliable.", "The remaining notes are on the crystal's structure and ground state.", "The ground state's moments on plutonium are the spins alone, without the orbital moments that spin–orbit coupling brings. The real moments on plutonium, and their order, may be quite different, or they may vanish.", "The magnetic order is undecided, since the lowest states are too close to rank with confidence."]}, "run_times": {"this_property": ["HSE06 single point with band energies, 2 runs (8 atoms, 54 k-points, bands at 9 k-points, spin-polarised): 2.5 to 3.3 min each on 16 vCPUs (Intel Xeon).", "PBEsol+U single point, 2 runs (8 atoms, 16 k-points, spin-polarised): 8 to 15 s each on 4 vCPUs (Intel Xeon).", "PBEsol+U search for the lowest filling of the orbitals (8 atoms, 16 k-points, spin-polarised, light settings): 26 s on 4 vCPUs (Intel Xeon).", "r²SCAN+U single point with independent-particle optics, 2 runs (8 atoms, 384 k-points, spin-polarised): 78 s (1 k-point for the optics, 36 empty bands) and 3.7 min (53 empty bands, k·p interpolation between the k-points) on 16 vCPUs (Intel Xeon).", "Together these used 2.9 vCPU-hours."]}}